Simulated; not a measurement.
{"formula": "K4Sm3BiS8", "space_group": "R-3m", "property": "refractive index and optical absorption", "method": {"name": "r²SCAN+rVV10 by independent particles, moved to HSE06's gap, without excitons, local fields, phonons or spin–orbit coupling", "program": "our DFT code", "known_error": "We have no test with 4f electrons held in the core, and in our tests on 54 other crystals with direct gaps over 1.2 eV, it missed the refractive index measured below the gap by 3% on average."}, "notes": ["If p, d or f levels of Bi form a band edge, spin–orbit coupling mixes them, which can brighten a weak or forbidden transition, though not one that parity forbids, and can shrink the spread between polarisations. The 4f electrons of Sm are held in the core, so every transition from or to them is missing, and the real crystal can absorb light below these onsets.", "The onsets share the error of HSE06's gap. In our tests on six semiconductors with 4f electrons in the core, HSE06's gap was narrower than the measured one, mostly an edge of absorption, by 0.35 eV on average and by up to 0.6.", "The remaining notes are on the crystal's structure and ground state.", "Sm is calculated as trivalent, with its 4f electrons held in the core, so their moment and levels are left out. Its PAW file is pslibrary's, regenerated with an added f projector that was set by agreement with VASP.", "Sm's empty 4f level may really lie below the conduction band, and narrow the gap.", "The gap in r²SCAN+rVV10 is usually too narrow, unless a real 4f level lies inside it.", "The ground state's values with spin–orbit coupling are our DFT code's without it, plus the changes that VASP finds in r²SCAN, since our DFT code can't add it with our PAW files that hold 4f electrons in the core."], "structure": {"cell": {"a": 8.227, "c": 21.835}, "sites": [["K", "3a", 0, 0, 0], ["K", "9e", 0.5, 0, 0], ["Sm", "9d", 0.5, 0, 0.5], ["Bi", "3b", 0, 0, 0.5], ["S", "6c", 0, 0, 0.2361], ["S", "18h", 0.1655, 0.8345, 0.0967]], "relaxed_in": "r²SCAN+rVV10", "starting_structure": "a calculated one from the Alexandria database"}, "values": {"refractive_index_at_long_wavelengths": 2.28, "electronic_permittivity": 5.21, "refractive_index_at_589_nm": 2.41, "refractive_index_at_589_nm_by_polarisation": {"across c": 2.47, "along c": 2.28}, "birefringence_at_long_wavelengths": 0.15, "birefringence_at_589_nm": 0.193, "abbe_number": 13, "onset_of_direct_absorption_at_1_per_μm_eV": 3.54, "onset_above_band_gap_eV": 0.41, "onset_of_direct_absorption_at_10_per_μm_eV": 3.99, "direct_absorption_at_589_nm_per_μm": 0, "efficiency_of_an_ideal_solar_cell_0.5_μm_thick_by_direct_absorption_percent": 1.0}, "ground_state": {"method": "r²SCAN+rVV10", "program": "our DFT code", "energy_above_hull_meV_per_atom": 0, "magnetic_order_without_4f_moments": "none"}, "notes_on_the_results": {"notes": ["Every transition is moved up by 0.62 eV, which makes the least direct gap 3.48 eV, as in HSE06. The band gap in HSE06 is 3.13 eV, and without phonons nothing is absorbed between the two. The calculated cell is nearly 4 copies of a smaller one, whose bands it folds together, so the least direct gap here may be an indirect gap of that smaller cell.", "The transition across r²SCAN+rVV10's least direct gap, at Γ in this cell's folded zone, is weak: its Kane energy 2|p|²/m is 0.61 eV, as a mean over polarisations (0.88 across c and 0.08 along c). Several states lie at each end, and the Kane energy is summed over those at one end. The first transition at that point whose mean Kane energy is 1 eV or more lies 0.51 eV higher.", "Some polarisation reaches 1 per μm at 3.51 eV, and at 3.84 eV all of them do, a spread of 0.33 eV. By axis, it is first reached at 3.51 eV across c and 3.84 eV along c.", "Up to 10 eV, the mean ε₂, smoothed by 0.1 eV, has peaks of 7.6 at 4.4 eV, 8.6 at 5.0 eV, 8.1 at 5.6 eV and 7.6 at 7.2 eV.", "Sunlight (AM1.5G) offers 1.2 mA/cm² above the band gap of 3.13 eV, of which a film 500 nm thick on a mirror, with no reflection at its front, absorbs 0.4 by direct transitions. With only the radiative loss of a perfect absorber with that gap, a film's efficiency would be 1.0%."]}, "run_times": {"this_property": ["Our DFT code, HSE06 single point with band energies (16 atoms, 3×3×3 k-mesh, bands at 4 k-points): 2.3 min on 16 vCPUs (Intel Xeon).", "Our DFT code, r²SCAN+rVV10 single point with independent-particle optics (16 atoms, 50 k-points, 158 bands, k·p interpolation between the k-points): 2.5 min on 4 vCPUs (Intel Xeon).", "Our DFT code, r²SCAN+rVV10 single point with independent-particle optics (16 atoms, 50 k-points, 1 k-point for the optics, 49 empty bands): 73 s on 4 vCPUs (Intel Xeon).", "Together these used 51 vCPU-minutes."]}}